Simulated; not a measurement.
{"formula": "(C4H10N2)(C6H6O2)", "space_group": "P-1", "property": "electric field gradients and quadrupole couplings", "method": {"name": "r²SCAN+rVV10", "program": "dft", "known_error": "In our tests on 74 crystals, 83 quadrupole couplings of various elements lay typically 10% from the measured ones, and within 25% four times in five, though small ones can be far off."}, "notes": ["The gradients are for atoms at rest. Vzz is the tensor's principal value of largest size. A coupling is the size of eQVzz/h, for the isotope's tabulated quadrupole moment Q (Stone, IAEA, INDC(NDS)-0833, 2021). A site's number counts its element's sites in the structure's order.", "Our tests had no ²H, and no ¹⁴N in a molecule. Where water or a CH₃, NH₃ or NH₄ group turns, a measured coupling is an average, and can be far smaller.", "The remaining notes are on the crystal's structure and ground state.", "In a crystal of molecules, the gap in r²SCAN+rVV10 was typically 35 to 45% narrower than by G₀W₀ in our tests."], "structure": {"cell": {"a": 5.445, "b": 6.756, "c": 7.116, "alpha": 100.19, "beta": 113.47, "gamma": 90.13}, "sites": [["C", "2i", -0.0051, 0.2114, 0.0713], ["C", "2i", 0.1407, 0.1325, 0.9332], ["C", "2i", 0.3501, 0.5237, 0.6204], ["C", "2i", 0.3847, 0.6831, 0.5295], ["C", "2i", 0.4648, 0.3436, 0.5915], ["H", "2i", 0.0977, 0.3529, 0.1758], ["H", "2i", 0.1615, 0.0503, 0.3055], ["H", "2i", 0.1333, 0.237, 0.8303], ["H", "2i", 0.2097, 0.7589, 0.0271], ["H", "2i", 0.1831, 0.8716, 0.6522], ["H", "2i", 0.2319, 0.5407, 0.7132], ["H", "2i", 0.352, 0.1193, 0.0316], ["H", "2i", 0.4331, 0.2179, 0.6573], ["O", "2i", 0.2832, 0.8635, 0.5557], ["N", "2i", 0.0245, 0.9332, 0.8026]], "relaxed_in": "r²SCAN+rVV10", "starting_structure": "a measured one from the Crystallography Open Database"}, "values": {"sites": {"C1": {"Vzz_1e21_V_per_m2": 2.24, "asymmetry": 0.36}, "C2": {"Vzz_1e21_V_per_m2": 2.2, "asymmetry": 0.29}, "C3": {"Vzz_1e21_V_per_m2": 1.96, "asymmetry": 0.26}, "C4": {"Vzz_1e21_V_per_m2": -3.12, "asymmetry": 0.1}, "C5": {"Vzz_1e21_V_per_m2": 2.12, "asymmetry": 0.15}, "H1": {"Vzz_1e21_V_per_m2": 2.68, "asymmetry": 0.04, "isotope": "2H", "quadrupole_coupling_size_MHz": 0.185, "highest_NQR_line_MHz": 0.141}, "H2": {"Vzz_1e21_V_per_m2": 3.37, "asymmetry": 0.12, "isotope": "2H", "quadrupole_coupling_size_MHz": 0.233, "highest_NQR_line_MHz": 0.181}, "H3": {"Vzz_1e21_V_per_m2": 2.73, "asymmetry": 0.04, "isotope": "2H", "quadrupole_coupling_size_MHz": 0.189, "highest_NQR_line_MHz": 0.143}, "H4": {"Vzz_1e21_V_per_m2": 2.67, "asymmetry": 0.04, "isotope": "2H", "quadrupole_coupling_size_MHz": 0.184, "highest_NQR_line_MHz": 0.14}, "H5": {"Vzz_1e21_V_per_m2": 1.83, "asymmetry": 0.23, "isotope": "2H", "quadrupole_coupling_size_MHz": 0.127, "highest_NQR_line_MHz": 0.102}, "H6": {"Vzz_1e21_V_per_m2": 2.91, "asymmetry": 0.09, "isotope": "2H", "quadrupole_coupling_size_MHz": 0.201, "highest_NQR_line_MHz": 0.155}, "H7": {"Vzz_1e21_V_per_m2": 2.67, "asymmetry": 0.05, "isotope": "2H", "quadrupole_coupling_size_MHz": 0.184, "highest_NQR_line_MHz": 0.14}, "H8": {"Vzz_1e21_V_per_m2": 2.85, "asymmetry": 0.06, "isotope": "2H", "quadrupole_coupling_size_MHz": 0.197, "highest_NQR_line_MHz": 0.151}, "O": {"Vzz_1e21_V_per_m2": 14.7, "asymmetry": 0.53, "isotope": "17O", "quadrupole_coupling_size_MHz": 9.1, "highest_NQR_line_MHz": 2.6}, "N": {"Vzz_1e21_V_per_m2": -8.86, "asymmetry": 0.22, "Vzz_axis": "at 68° to the line to its nearest atom, an H", "isotope": "14N", "quadrupole_coupling_size_MHz": 4.38, "highest_NQR_line_MHz": 3.53}}}, "ground_state": {"method": "r²SCAN+rVV10", "program": "dft", "energy_above_hull_meV_per_atom": 145, "magnetic_order": "none"}, "notes_on_the_results": {"notes": ["By Löwdin's projections, N's p orbital along the axis of Vzz holds 1.64 electrons, and the two across it 1.20 each on average. These counts move charge from anions to cations, so they compare only between sites with like neighbours, and to about 0.03 electron. In our tests such counts followed large changes of a gradient, but not always those of about 10%."]}, "run_times": {"this_property": ["r²SCAN+rVV10 single point with electric field gradients (30 atoms, 180 k-points): 8 s on 16 vCPUs (AMD EPYC).", "r²SCAN+rVV10 single point (30 atoms, 180 k-points): 13 s on 16 vCPUs (AMD EPYC).", "Together these used 5.6 vCPU-minutes."]}}